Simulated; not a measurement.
{"formula": "TiSn7O16", "space_group": "Immm", "property": "vacancy", "of": {"defect": "Sn vacancy", "site": ["Sn", "4i", 0, 0, 0.2474], "charge": 0}, "method": {"name": "r²SCAN supercell, relaxed in a fixed cell", "program": "dft", "known_error": "In 25 pure metals the vacancy's energy was 0.3 eV from the measured one on average and up to 1.1 eV off, and five vacancies other than O's in compounds with a gap were 0.2 to 1.1 eV too low; no alloy or metallic compound was checked, and of magnetic compounds only two oxides, whose O vacancies were 0.3 and 0.9 eV too high."}, "notes": ["Those differ slightly, which adds to the error of any difference between the runs, and can by itself fail a check.", "It is in a supercell of 120 atoms that repeats every 12.4 Å.", "In the compound the chemical potential of Sn is at most its element's, and wherever it is lower, the vacancy costs less by as much.", "Only the neutral defect was calculated, though in a crystal with a gap a charged one may cost less.", "An element's sites are numbered in the order in which the structure lists them.", "The values leave out spin–orbit coupling.", "The remaining notes are on the crystal's structure and ground state.", "The gap in r²SCAN is typically 20 to 30% too narrow, by our tests."], "structure": {"cell": {"a": 6.7, "b": 6.708, "c": 12.692}, "sites": [["Ti", "2a", 0, 0, 0], ["Sn", "2c", 0.5, 0.5, 0], ["Sn", "4i", 0, 0, 0.2474], ["Sn", "4j", 0.5, 0, 0.1236], ["Sn", "4j", 0.5, 0, 0.3757], ["O", "4e", 0.2988, 0, 0], ["O", "4f", 0.1955, 0.5, 0], ["O", "8l", 0, 0.1904, 0.1189], ["O", "8l", 0, 0.1944, 0.374], ["O", "8m", 0.3058, 0, 0.2499]], "relaxed_in": "r²SCAN", "starting_structure": "an ordered model of a disordered alloy, made by putting other elements into a structure from the Materials Project or the Crystallography Open Database and relaxing it with the learned potential PET-OMat"}, "values": {"formation_energy_with_its_atom_put_in_its_element_eV": 11.49, "element_as": "grey Sn (space group Fd-3m)", "change_of_net_moment_muB": 0.0}, "ground_state": {"method": "r²SCAN", "program": "dft", "energy_above_hull_meV_per_atom": 15, "magnetic_order": "none"}, "notes_on_the_results": {"notes": ["Of the sites that DFT relaxed, the cheapest is Sn2. With no atom moved, it would take 14.72 eV in a run without spin, and perhaps far less with spin. In the unrelaxed cell, electrons or holes crowd the bands, for which our own rough estimate has taken 0.10 eV off. Without such corrections, relaxing gains 3.33 eV.", "Relaxing moves the nearest atoms: 6 O by between 1.23 Å inwards and 0.27 Å outwards. That counts only the distance from the site, and the whole move is up to 2.00 Å. The distances that shorten by 0.4 Å or more, to under 3.6 Å, are 1 O–O from 3.24 to 1.39 Å, 1 O–O from 2.89 to 1.54 Å, 1 O–Ti from 4.92 to 3.02 Å, 1 O–Sn from 3.78 to 3.09 Å, 1 O–Sn from 4.80 to 3.24 Å, 1 O–O from 2.93 to 2.40 Å and 3 more, which may include new bonds.", "The crystal's gap in r²SCAN is 2.33 eV, and the vacancy leaves 2.0 electrons in it, about 0.5 eV above the valence band. Further filled levels lie up to about 0.3 eV above the valence band.", "A learned potential (PET-OMat) gave DFT its first guesses. It also pushed the atoms around this vacancy to look for other minima, and the lowest that it reached in that way led DFT to the form that counts. Such a search can miss a still lower one. 18 further starting structures for DFT, on three of the sites, had a new bond or two between the vacancy's anions. Those gave no clearly lower form. Also relaxed: Sn4 from a pushed guess, 0.23 eV higher (its largest move is O's 2.01 Å, its shortest new contact is O–O at 1.41 Å and its highest filled level lies about 0.6 eV above the valence band); Sn3 from a pushed guess, 0.26 eV higher (its largest move is O's 2.01 Å, its shortest new contact is O–O at 1.38 Å and its highest filled level lies about 0.5 eV above the valence band); Sn4 from a starting structure with bonded anions, 0.33 eV higher (its largest move is O's 1.59 Å and its shortest new contact is O–O at 1.25 Å); Sn3 from a starting structure with bonded anions, 0.44 eV higher; Sn2 from a starting structure with bonded anions, 0.54 eV higher; Sn1 from a pushed guess, 0.74 eV higher; Sn2 from a starting structure with bonded anions, 0.76 eV higher; Sn4 from a starting structure with bonded anions, 0.83 eV higher; Sn3 from a starting structure with bonded anions, 0.94 eV higher; Sn2 from a starting structure with bonded anions, 1.04 eV higher; Sn2 from a starting structure with bonded anions, 1.14 eV higher; Sn3 from a starting structure with bonded anions, 1.17 eV higher; and 8 more."]}, "run_times": {"this_property": ["The learned potential PET-OMat, relaxations of a supercell with a vacancy (119 atoms, 4 defect positions): 2.5 min on 16 vCPUs (AMD EPYC).", "r²SCAN relaxation in a fixed cell, 44 runs (4 k-points): from 34 s (119 atoms, 6 steps) to 4.1 min (119 atoms, spin-polarised, 10 steps) on 16 vCPUs (AMD EPYC), summing to 93 min.", "r²SCAN single point, 77 runs (119 atoms): from 22 s (4 k-points) to 3.6 min (4 k-points, spin-polarised) on 16 vCPUs (AMD EPYC), summing to 90 min.", "r²SCAN single point, 2 runs (24 atoms): 9 s (20 k-points) and 18 s (80 k-points) on 4 vCPUs (AMD EPYC).", "r²SCAN single point, 7 runs (119 atoms, 4 k-points, spin-polarised): 3.9 to 9.3 min each on 16 vCPUs (AMD EPYC), summing to 45 min.", "Together these used 62 vCPU-hours.", "Its runs, timed or not, include those on the perfect crystal, but not any shared ones behind its element's energy."]}}